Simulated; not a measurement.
{"formula": "CrN", "space_group": "Cmcm", "property": "band gap and magnetic moments under pressure", "method": {"name": "r²SCAN, from cells of slightly less and more volume with the shape and atoms relaxed, at 0 K", "program": "dft", "known_error": "In our tests of r²SCAN on nine mostly stiff crystals without moments, the gap's dE/d ln V was on average 1.0 eV from the measured one and its dE/dP 7 meV per GPa, though a soft crystal's error per GPa can be many times that, and those tests say nothing of a magnet's slopes."}, "notes": ["The remaining notes are on the crystal's structure and ground state.", "The crystal's structure is within 0.1 Å of space group P6_3/mmc.", "r²SCAN can choose the wrong magnetic order, or give one to a crystal that really has none."], "caution": "Some of these results are doubtful; see the notes after them.", "structure": {"cell": {"a": 2.844, "b": 4.992, "c": 4.983}, "sites": [["Cr", "4a", 0, 0, 0], ["N", "4c", 0, 0.3297, 0.25]], "relaxed_in": "r²SCAN", "starting_structure": "a calculated one from the Open Quantum Materials Database"}, "values": {"gap_slope_with_pressure_meV_per_GPa": -1.1, "gap_slope_with_log_volume_eV": 0.29, "least_direct_gap_slope_with_log_volume_eV": 1.31, "log_moment_slope_with_log_volume": 0.7, "hydrostatic_bulk_modulus_GPa": 261}, "measured": ["Measured on CrN (Pnma): bulk modulus 262 GPa (powder, 295 K, synchrotron XRD in a diamond-anvil cell).", "Measured on CrN (Pnma): bulk modulus 243 GPa (zero-pressure modulus from compression)."], "ground_state": {"method": "r²SCAN", "program": "dft", "energy_above_hull_meV_per_atom": 22, "band_gap_eV": 1.25, "magnetic_order": "antiferromagnetic"}, "notes_on_the_results": {"notes": ["With 2% less and more volume (steps of 0.02 in ln V), and the shape and atoms relaxed, in the same magnetic order, the pressure changes by +5.42 and −5.01 GPa, which is a bulk modulus of 261 GPa. Each 1% of volume changes a by 0.40%, b by 0.38% and c by 0.22%.", "The r²SCAN gap changes by −6 meV when squeezed and by +6 meV when stretched, so dE/d ln V is 0.29 eV and dE/dP is −1.1 meV per GPa.", "The least direct gap changes by −26 meV when squeezed and by +26 meV when stretched, so its dE/d ln V is 1.31 eV and its dE/dP is −5.0 meV per GPa.", "The integral of the spin density's size, which is 1.33 μB per atom, changes by −1.44% when squeezed and by +1.38% when stretched, so d ln m/d ln V is 0.70.", "A slope of under 1 eV in the volume is within the method's error, so even its sign is unsure.", "The remaining notes are on the crystal's structure and ground state.", "The crystal's relaxation began in space group Pnma with 8 atoms in the primitive cell, and ended within 0.03 Å of the higher symmetry of space group Cmcm.", "The crystal lies 22 meV per atom above another structure of this formula, a measured one (COD 9016422) in space group Fm-3m.", "In its magnetic order, a distortion shifts atoms by up to 0.06 Å, which is averaged out in the structure that is given.", "Without a U, the gap in r²SCAN of a compound with moments on an open d shell can be several times too narrow."]}, "run_times": {"this_property": ["r²SCAN relaxation in a fixed cell, 6 runs (16 atoms, 256 k-points, spin-polarised): from 8 s (1 step) to 22 s (5 steps) on 16 vCPUs (AMD EPYC), summing to 79 s.", "r²SCAN single point with band energies, 3 runs (16 atoms, 256 k-points, spin-polarised): from 10 s (bands at 38 k-points) to 11 s (bands at 37 k-points) on 16 vCPUs (AMD EPYC), summing to 31 s.", "Together these used 29 vCPU-minutes."]}}